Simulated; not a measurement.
{"formula": "MgBe2Te3", "space_group": "Cc", "property": "point defect", "of": {"defect": "Pr on Mg's site"}, "method": {"name": "HSE06 supercell at one k-point, with the atoms held where r²SCAN+rVV10 left them after a search in PBEsol, and corrected for its size, with the 4f electrons of Pr held in the core, as many as Pr³⁺ has", "program": "VASP 6.6.1, with our DFT code for the band gap and the permittivities, and pydefect 0.10.1 for the correction", "known_error": "This sort of defect wasn't checked systematically, but donors' levels deeper than 0.1 eV were 0.3 eV from measured ones on average, and anion vacancies' 0.5 eV; any level at which the 4f shell of Pr gains or loses an electron is missing, and so is any charge that needs one."}, "notes": ["Charges from +1 to −3 were calculated, in a supercell of 48 atoms whose images lie 11.0 Å apart. There, at one mean-value k-point, away from Γ, VASP relaxed 24 defect structures with PBEsol, and then, with r²SCAN+rVV10, the best at each charge that the defect held. A relaxation stops, often at its first step in the second functional, once it is predicted to gain under 4 meV more in the first or 8 meV in the second, and that gain is counted. One that runs out of steps may have up to 50 meV left. The size correction (after Kumagai and Oba) uses a static permittivity of 8.2 to 8.3 by axis.", "The 4f electrons of Pr are held in the core, so any band edge, level or trapping that they would bring is left out.", "Only the nearest neighbours are listed, so longer bonds may be left out.", "The remaining notes are on the crystal's structure and ground state.", "The gap in r²SCAN+rVV10 is typically 20 to 30% too narrow, by our tests.", "With spin–orbit coupling a gap in r²SCAN+rVV10 is usually too narrow, so it needn't be nearer the real one than the gap without."], "caution": "Some of these results are doubtful; see the notes after them.", "structure": {"cell": {"a": 7.219, "b": 12.614, "c": 7.152, "beta": 108.58}, "sites": [["Mg", "4a", 0, 0.0862, 0], ["Be", "4a", 0.0011, 0.4165, 0.9937], ["Be", "4a", 0.497, 0.2427, 0.9929], ["Te", "4a", 0.3554, 0.3986, 0.0976], ["Te", "4a", 0.3602, 0.233, 0.6262], ["Te", "4a", 0.4034, 0.08, 0.1295]], "relaxed_in": "r²SCAN+rVV10", "starting_structure": "a calculated one from the Alexandria database"}, "values": {"host_band_gap_eV": 2.76, "stable_charges": [1, 0], "further_charges_may_be_stable": true, "transition_levels": [{"charges": "+1/0", "above_valence_band_eV": 2.04, "below_conduction_band_eV": 0.72}]}, "ground_state": {"method": "r²SCAN+rVV10", "program": "our DFT code", "energy_above_hull_meV_per_atom": 45, "magnetic_order": "none"}, "notes_on_the_results": {"notes": ["VASP then ran HSE06 on four of the defect's structures and on the perfect cell, with the atoms held. Those are the states that were stable in r²SCAN or might become so, and the hybrid hasn't tested any other charge. The valence-band top is the perfect cell's highest level, moved by r²SCAN's step from its k-point to the true top, and the gap of 2.8 eV is HSE06's by our DFT code. These values leave out spin–orbit coupling, which narrows the ground state's gap by 0.26 eV.", "As the Fermi level rises through the gap, the defect's charge goes from +1 to 0. (+1/0) lies 2.04 eV above the valence-band top and 0.72 eV below the conduction-band bottom. No negative state was found to be stable in the gap (but no starting structure put a second electron into the first one's distortion).", "Counting from the valence-band top, the study from r²SCAN+rVV10's energies, in the same gap, has (+1/0) at 1.94 eV. That study's energy at a charge of 0 isn't plain r²SCAN's, whose self-interaction tends to spread a carrier. The trapped electron's energy is taken from its orbital, as calculated in the same structure without that carrier.", "At a charge of +1, it has 5 Te at 2.97 to 3.61 Å, 2 Be at 3.31 to 3.42 Å and 1 Mg at 3.53 Å, where Mg had 4 Te at 2.74 to 2.76 Å, and lies 1.2 Å off the site. At a charge of 0, with one unpaired electron and 65% of the atoms' spin on one Pr, it has 2 Be at 2.87 to 3.20 Å, 5 Te at 3.02 to 3.37 Å and 1 Mg at 3.37 Å, where Mg had 4 Te at 2.74 to 2.76 Å (of which 1 Te is now 3.94 Å away), and lies 1.6 Å off the site.", "With self-interaction taken out, the study in r²SCAN traps an electron 0.82 eV from the conduction-band bottom, at a charge of 0. Methods can differ by half an eV or more on such a carrier, even on one structure.", "HSE06 often makes so wide a gap too narrow, by a few tenths of an eV or, in the widest, by over 2 eV, so levels may lie further from one edge or both than is given, and one just inside the true gap may be missed."]}, "run_times": {"this_property": ["Our DFT code, r²SCAN single point, 2 runs (12 atoms): 15 s (36 k-points) and 30 s (135 k-points) on 4 vCPUs (AMD EPYC).", "Our DFT code, r²SCAN single point with band energies (12 atoms, 36 k-points, bands at 79 k-points): 15 s on 16 vCPUs (AMD EPYC).", "Our DFT code, r²SCAN single point with band energies, 2 runs (12 atoms, 36 k-points): 17 s (bands at 8 k-points) and 21 s (bands at 20 k-points) on 4 vCPUs (AMD EPYC).", "Our DFT code, HSE06 single point with band energies (12 atoms, 36 k-points, bands at 1 k-point): 4.2 min on 16 vCPUs (Intel Xeon).", "Our DFT code, r²SCAN single point with band energies (12 atoms, 4×4×4 k-mesh, bands at 4 k-points): 16 s on 4 vCPUs (Intel Xeon 6975P-C).", "Our DFT code, r²SCAN DFPT Γ-point phonons, permittivity and Born charges with their ground state (12 atoms, 60 k-points, further k-points of its own for the field's response): 6.7 min on 4 vCPUs (Intel Xeon Platinum 8488C).", "pydefect, finite-size charge corrections, 39 runs: 2 to 4 s each on 4 vCPUs, summing to 83 s.", "Its runs, timed or not, include those on the perfect crystal, and the semilocal search for the defect's structures."]}}